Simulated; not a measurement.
{"formula": "La4CoAu", "space_group": "C2/c", "property": "electric field gradients and quadrupole couplings", "method": {"name": "r²SCAN", "program": "dft", "known_error": "These runs use's own PAW data, which differ from the ground state's."}, "notes": ["The gradients are for atoms at rest. Vzz is the tensor's principal value of largest size. A coupling is the size of eQVzz/h, for the isotope's tabulated quadrupole moment Q (Stone, IAEA, INDC(NDS)-0833, 2021). A site's number counts its element's sites in the structure's order.", "Spin–orbit coupling is left out, which can move the gradients at and beside Au. In our tests it moved some heavy elements' by next to nothing, and Bi's in Bi₂Se₃ by over half.", "The remaining notes are on the crystal's structure and ground state.", "r²SCAN puts the magnetic metals Cr, Fe and Co too low in energy beside many of their compounds, so one that has been made can seem unstable, most of all where that element is among its competing phases."], "caution": "Some of these results are doubtful; see the notes after them.", "values": {"sites": {"La1": {"Vzz_1e21_V_per_m2": 9.19, "asymmetry": 0.7, "isotope": "139La", "quadrupole_coupling_size_MHz": 45.8, "highest_NQR_line_MHz": 9.3}, "La2": {"Vzz_1e21_V_per_m2": 7.8, "asymmetry": 0.87, "isotope": "139La", "quadrupole_coupling_size_MHz": 38.8, "highest_NQR_line_MHz": 7.65}, "Co": {"Vzz_1e21_V_per_m2": -9.97, "asymmetry": 0.28, "isotope": "59Co", "quadrupole_coupling_size_MHz": 101, "highest_NQR_line_MHz": 21.5}, "Au": {"Vzz_1e21_V_per_m2": 4.39, "asymmetry": 0.84, "Vzz_axis": "along b", "isotope": "197Au", "quadrupole_coupling_size_MHz": 58.1, "highest_NQR_line_MHz": 32.3}}}, "structure": {"cell": {"a": 9.2, "b": 14.31, "c": 7.114, "beta": 127.24}, "sites": [["La", "8f", 0.1631, 0.2213, 0.1751], ["La", "8f", 0.2353, 0.0266, 0.7552], ["Co", "4e", 0, 0.0997, 0.25], ["Au", "4e", 0, 0.625, 0.25]], "relaxed_in": "r²SCAN", "starting_structure": "a calculated one from the Alexandria database"}, "ground_state": {"method": "r²SCAN", "program": "dft", "energy_above_hull_meV_per_atom": 75, "magnetic_order": "none"}, "notes_on_the_results": {"notes": ["By Löwdin's projections in the DFT code, Au's d orbitals hold 9.54 electrons, and dxy + dx²−y² − (dxz + dyz)/2 − dz² is −0.02, with z along the axis of Vzz. These counts move charge from anions to cations, so they compare only between sites with like neighbours, and to about 0.03 electron. A positive imbalance makes Vzz more positive, but uneven p orbitals, which aren't counted, often outweigh it.", "The gradient at Au is less sure than the known error says. Those of linear gold(I) were 11 to 38% too small, and those of square-planar gold(III) up to 1.9 mm/s off, most of all where the measured one is near zero.", "At La1, La2 and Co, a coarser mesh of k-points may change the gradient by up to a quarter, or by 0.04 × 10²¹ V/m² where it is small.", "Where the asymmetry is near 1, Vzz's sign and axis say little.", "The remaining notes are on the crystal's structure and ground state.", "Started from a learned potential's guess instead, DFT relaxes the crystal into another form, with space group C2/c and 29.35 Å³ per atom, which is 16 meV per atom lower, and which the energy above the hull doesn't count."]}, "run_times": {"this_property": ["r²SCAN single point with electric field gradients (12 atoms, 540 k-points): 59 s on 16 vCPUs (Intel Xeon).", "r²SCAN single point with electric field gradients on a coarser k-mesh as a check (12 atoms, 245 k-points): 3.1 min on 4 vCPUs (Intel Xeon).", "r²SCAN single point (12 atoms, 245 k-points): 31 s on 16 vCPUs (AMD EPYC).", "Together these used 36 vCPU-minutes."]}}